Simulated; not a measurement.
{"formula": "LiSbF6", "space_group": "R-3", "property": "point defect", "of": {"defect": "interstitial F"}, "method": {"name": "HSE06 supercell at one k-point, with the atoms held where r²SCAN left them after a search in PBEsol, and corrected for its size", "program": "VASP 6.6.1, with our DFT code for the band gap and the permittivities, and pydefect 0.10.1 for the correction"}, "notes": ["Charges from +1 to −1 were calculated, in a supercell of 64 atoms whose images lie 10.2 Å apart. There, at one mean-value k-point, away from Γ, VASP relaxed nine defect structures with PBEsol, and then, with r²SCAN, the best at each charge that the defect held. A relaxation stops, often at its first step in the second functional, once it is predicted to gain under 4 meV more in the first or 8 meV in the second, and that gain is counted. One that runs out of steps may have up to 50 meV left. The size correction (after Kumagai and Oba) uses a static permittivity of 4.7 to 5.2 by axis.", "VASP then ran HSE06 on three of the defect's structures and on the perfect cell, with the atoms held. Those are the states that were stable in r²SCAN or might become so, and the hybrid hasn't tested any other charge. The valence-band top is the perfect cell's highest level, moved by r²SCAN's step from its k-point to the true top, and the gap of 7.8 eV is HSE06's by our DFT code. These values leave out spin–orbit coupling, which hardly changes the ground state's gap.", "Each charge's spin was chosen at a k-point that splits degenerate levels, and in PBEsol unless another came close there, so a higher one may be the true one. Only its likeliest places were calculated, so a lower one may have been missed. Only the nearest neighbours are listed, so longer bonds may be left out.", "The remaining notes are on the crystal's structure and ground state.", "The gap of a halide in r²SCAN is typically 25 to 35% too narrow, by our tests."], "caution": "Some of these results are doubtful; see the notes after them.", "structure": {"cell": {"a": 5.09, "c": 13.609}, "sites": [["Li", "3a", 0, 0, 0], ["Sb", "3b", 0, 0, 0.5], ["F", "18f", 0.0113, 0.3856, 0.2471]], "relaxed_in": "r²SCAN", "starting_structure": "a calculated one from the Materials Project"}, "values": {"host_band_gap_eV": 7.76, "stable_charges": [1, 0, -1], "transition_levels": [{"charges": "+1/0", "above_valence_band_eV": 1.59, "below_conduction_band_eV": 6.17}, {"charges": "0/-1", "above_valence_band_eV": 3.42, "below_conduction_band_eV": 4.34}]}, "ground_state": {"method": "r²SCAN", "program": "our DFT code", "energy_above_hull_meV_per_atom": 0, "magnetic_order": "none"}, "notes_on_the_results": {"notes": ["As the Fermi level rises through the gap, the defect's charge goes from +1 to 0, then −1. (+1/0) lies 1.59 eV above the valence-band top and 6.17 eV below the conduction-band bottom. (0/−1) lies 3.42 eV above the valence-band top and 4.34 eV below the conduction-band bottom.", "Counting from the valence-band top, the study from r²SCAN's energies, in the same gap, has (+1/0) at 1.78 eV; (0/−1) at 3.57 eV.", "At a charge of −1, it has 1 Sb at 1.93 Å and 3 F at 2.34 Å. At a charge of 0, with one unpaired electron and 93% of the atoms' spin on two F, it has 2 F at 1.91 to 2.31 Å, 1 Li at 2.03 Å and 1 Sb at 2.07 Å, and one F atom has moved 1.1 Å away from it. At a charge of +1, it has 2 F at 1.70 Å.", "At a charge of 0, HSE06 leaves a force of 0.8 eV/Å, net of any in the perfect cell, on an atom, so that state might gain up to some tenths of an eV by relaxing.", "In the study in r²SCAN, the last hole at a charge of +1 is bound hardly more deeply, if at all, than one that traps itself in the perfect crystal, which gains 1.75 eV with its self-interaction avoided. So it may belong or pass to the host, and that charge may not be stable. HSE06 often makes so wide a gap too narrow, by a few tenths of an eV or, in the widest, by over 2 eV, so levels may lie further from one edge or both than is given, and one just inside the true gap may be missed.", "The remaining notes are on the crystal's structure and ground state.", "Learned potentials relaxed some other structures of this formula and put them higher, and DFT didn't calculate them, so one may still be lower."], "on_the_method": {"known_error": "This sort of defect wasn't checked systematically, but donors' levels deeper than 0.1 eV were 0.3 eV from measured ones on average, and anion vacancies' 0.5 eV."}}, "run_times": {"this_property": ["Our DFT code, r²SCAN single point (8 atoms, 98 k-points): 5 s on 4 vCPUs (AMD EPYC).", "Our DFT code, HSE06 single point with band energies (8 atoms, 4×4×4 k-mesh, bands at 1 k-point): 11 s on 16 vCPUs (AMD EPYC).", "Our DFT code, r²SCAN single point with band energies (8 atoms, 6×6×6 k-mesh, bands at 4 k-points): 4 s on 4 vCPUs (AMD EPYC).", "Our DFT code, r²SCAN DFPT Γ-point phonons, permittivity and Born charges with their ground state (8 atoms, 98 k-points, further k-points of its own for the field's response): 11 s on 16 vCPUs (AMD EPYC).", "pydefect, finite-size charge corrections, 11 runs: 2 to 3 s each on 4 vCPUs (AMD EPYC), summing to 25 s.", "Its runs, timed or not, include those on the perfect crystal, and the semilocal search for the defect's structures."]}}